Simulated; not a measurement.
{"material": "amorphous Co₅₅B₂₂Zr₁₈Sc₅", "nominal_atomic_percent": {"B": 22.0, "Co": 55.0, "Sc": 5.0, "Zr": 18.0}, "how_its_cells_were_made": "The learned potential PET-OMat-S 1.0 cooled 4 melts of about 100 atoms (starting temperature 3300 to 4000 K) at 91 to 110 K/ps, with its pressure corrected to DFT's, to 45% of their starting temperature, and then to 300 K in a few ps. VASP, in r²SCAN at one k-point, with collinear spin from a ferromagnetic start, then relaxed each glass's atoms and volume at 0 K. So fast a quench leaves more disorder than a real glass has, and the composition may really crystallise or unmix.", "cell": "Number 2 of 4. One cell's values scatter about the glass's.", "atoms_in_the_cell": {"B": 22, "Co": 55, "Sc": 5, "Zr": 18}, "structure": {"method": "A learned potential's quench, relaxed in r²SCAN by VASP.", "cubic_cell_side_angstrom": 10.662, "positions_angstrom": {"B": [[2.44, 9.36, 9.9], [8.23, 7.86, 5.0], [7.04, 1.0, 1.09], [7.02, 10.08, 2.03], [2.54, 2.03, 8.65], [5.15, 8.5, 7.56], [8.79, 4.42, 0.24], [10.54, 10.34, 3.22], [2.67, 2.04, 1.66], [6.93, 6.69, 1.16], [3.3, 6.19, 3.47], [10.43, 2.28, 1.72], [2.98, 7.32, 4.78], [9.96, 7.03, 2.73], [6.71, 2.55, 8.39], [7.57, 2.03, 4.98], [5.61, 4.22, 2.55], [0.69, 9.21, 9.58], [3.84, 9.53, 7.98], [4.96, 2.94, 3.64], [2.74, 5.54, 1.93], [8.78, 10.13, 3.14]], "Co": [[10.62, 5.11, 10.21], [5.72, 2.33, 1.75], [9.03, 6.4, 0.99], [5.91, 8.35, 1.65], [0.3, 10.23, 5.72], [5.64, 1.59, 5.01], [8.3, 2.59, 1.67], [7.26, 8.93, 3.69], [5.24, 4.12, 0.13], [1.52, 7.33, 9.82], [3.52, 0.4, 9.16], [1.15, 1.02, 2.44], [1.44, 5.53, 8.07], [3.54, 7.64, 8.75], [4.85, 5.94, 1.94], [8.48, 8.6, 1.65], [3.44, 2.45, 10.53], [0.94, 6.14, 1.31], [4.69, 4.91, 4.19], [5.97, 4.56, 8.65], [9.93, 8.62, 4.01], [9.56, 6.37, 4.66], [3.74, 8.76, 6.11], [5.36, 6.51, 10.4], [1.51, 1.66, 4.92], [1.79, 9.61, 7.92], [1.09, 3.35, 9.13], [7.07, 3.37, 3.6], [3.61, 3.16, 5.28], [1.28, 6.78, 3.57], [7.7, 5.64, 9.74], [4.79, 7.56, 3.95], [5.69, 1.52, 10.0], [7.43, 7.87, 10.29], [7.62, 8.99, 8.23], [9.3, 8.23, 6.58], [6.42, 8.25, 5.98], [7.36, 0.95, 3.24], [9.86, 2.77, 10.58], [2.52, 5.38, 5.45], [9.36, 9.45, 10.18], [1.34, 3.42, 1.01], [7.14, 4.74, 1.41], [5.17, 9.08, 9.71], [3.74, 3.74, 1.98], [8.06, 2.02, 6.88], [7.29, 3.12, 10.31], [2.49, 3.54, 7.22], [10.14, 9.82, 8.01], [9.34, 0.44, 1.45], [8.54, 3.96, 5.38], [7.06, 10.04, 0.05], [6.2, 7.07, 8.39], [4.49, 2.79, 8.34], [3.5, 1.5, 3.42]], "Sc": [[1.82, 3.84, 3.46], [0.23, 4.56, 5.92], [6.01, 3.59, 6.19], [8.99, 3.87, 8.37], [4.26, 0.12, 1.06]], "Zr": [[5.84, 0.27, 7.6], [3.15, 0.77, 6.43], [8.43, 0.98, 9.31], [5.16, 10.09, 4.17], [9.79, 1.83, 4.09], [2.97, 5.08, 10.1], [9.66, 4.59, 2.64], [4.39, 6.18, 6.73], [0.19, 1.58, 7.29], [7.84, 6.1, 6.7], [1.12, 0.88, 10.42], [7.07, 6.23, 3.61], [3.37, 7.82, 1.19], [0.42, 8.79, 1.34], [8.23, 10.37, 5.68], [9.78, 7.23, 8.96], [2.11, 9.56, 3.87], [1.14, 7.64, 6.31]]}}, "density": {"method": "The volume that VASP's r²SCAN gave after the learned potential's quench.", "known_error": "Against 31 measured amorphous metals it was 3% high on average, and its root-mean-square error in a change was 9%.", "g_per_cm3": 7.32}}